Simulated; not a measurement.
{"formula": "Cs2PaI2Cl4", "space_group": "I4/mmm", "property": "magnetic ground state among collinear orders", "method": {"name": "r²SCAN+rVV10", "program": "dft", "known_error": "On compounds of Ce, Yb and the actinides in our tests, it told rightly whether a magnet has a net moment or is an antiferromagnet in 29 of 41, and gave moments to 30 of 43 that have no magnetic order. Its competing phases and elements may have used any of our builds. Put on one zero, their energies agreed within 0.13 meV per atom in nine of ten, but about one magnetic run in fifty ended in another state."}, "notes": ["The moments are spins alone, and a site's is that within a sphere whose radius is about 0.4 of its atom's shortest bond.", "The values with spin–orbit coupling rest on a further run, with no atom moved and the spins started along c. All the others leave it out.", "Few compounds of Pa have been made, so a missing competing phase is likelier than usual.", "A partly filled 5f shell has several states in r²SCAN, and a calculation can end in one that is up to 0.1 eV per atom above the lowest, with another gap and another ranking of the magnetic orders.", "The moments on protactinium are the spins alone, without the orbital moment, which opposes the spin and is usually as large or larger. The real moments on protactinium, and their order, may be quite different, or they may vanish.", "r²SCAN puts the filled 5f levels of protactinium too high and the empty ones too low, so the real gap may be much wider than r²SCAN's, as it was by 1.5 to 2 eV in our tests of three dioxides.", "With spin–orbit coupling a gap in r²SCAN+rVV10 is usually too narrow, so it needn't be nearer the real one than the gap without."], "caution": "Some of these results are doubtful; see the notes after them.", "structure": {"cell": {"a": 7.899, "c": 10.928}, "sites": [["Cs", "4d", 0, 0.5, 0.25], ["Pa", "2a", 0, 0, 0], ["I", "4e", 0, 0, 0.2782], ["Cl", "8h", 0.2354, 0.2354, 0]], "relaxed_in": "r²SCAN+rVV10", "starting_structure": "a calculated one from the Alexandria database"}, "values": {"magnetic_order": "ferromagnetic", "kind_of_order_is_decided_in_this_method": false, "net_moment_μB_per_formula_unit": 1.0, "magnetisation_T": 0.034, "site_moments_μB": {"Pa": 0.92}, "with_spin_orbit": {"sizes_of_spin_moments_μB": {"Pa": 0.86}, "net_spin_moment_μB_per_formula_unit": 0.94}, "without_it_on_the_same_k_points": {"sizes_of_spin_moments_μB": {"Pa": 0.92}, "net_spin_moment_μB_per_formula_unit": 1.0}, "list_of_orders": [{"order": "spins opposed in all of the Pa–Pa pairs at 7.81 Å", "energy_meV_per_magnetic_atom": -0.3}, {"order": "spins opposed in half of the Pa–Pa pairs at 7.81 Å", "energy_meV_per_magnetic_atom": -0.2}, {"order": "parallel spins", "energy_meV_per_magnetic_atom": 0}, {"order": "no moments", "energy_meV_per_magnetic_atom": 599}]}, "ground_state": {"method": "r²SCAN+rVV10", "program": "dft", "energy_above_hull_meV_per_atom": 19}, "notes_on_the_results": {"notes": ["By their coarse meshes of k-points, the list's energies can be several meV off.", "The magnetic order is undecided, since the lowest states are too close to rank with confidence. One of them has opposed spins and no net moment, and the values are for another. The spins lie 7.8 Å or more apart and hardly couple, so they would be paramagnetic at all but the lowest temperatures.", "No state is clearly lower than this one, of those found from four collinear starts. The list's distances and energies, per Pa, are from rougher runs with fewer k-points, on the structure relaxed from parallel spins. With the full k-points, and relaxed only where that promised a gain, the best other state lies 0.3 meV per Pa lower. That is so slight that parallel spins are shown by convention. In the list, the state at +599 is a metal."]}}